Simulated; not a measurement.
{"formula": "Y2Mg", "space_group": "P4/mmm", "property": "optical response and colour of a metal", "method": {"name": "r²SCAN", "program": "dft", "known_error": "In our tests on 21 metals, its reflectance near 633 nm missed the measured one by 4 percentage points in the median, but by 19 to 28 in copper, TiN and AuAl₂, and in an earlier test by 38 in VN."}, "notes": ["The spectrum is that of independent particles, without local fields or spin–orbit coupling. The free electrons' damping isn't calculated, but taken as 0.1 eV. The transitions between bands are smeared by 0.1 eV, and their lifetimes, which would smooth peaks and dips, are left out.", "A reflectance is a flat surface's at normal incidence, and the colour is that of its mirror reflection in daylight. They and ε are means over polarisations. The film is free-standing and has that mean ε, and the sunlight is AM1.5G. The sphere is far smaller than the wavelength, and a value for a range is a mean over photon energy. The dip is the lowest clear local minimum from 390 to 750 nm, and its place is only rough.", "These are the figures of the magnetic order that is given, and can change much with that order. The plasma energy and colour can be far off if the moments are false. Its magnetic order, with its orbitals, has less symmetry than the structure, and so adds to any difference between polarisations. Domains, or warmth, would average that part out.", "The lowest plasmon is taken as the first energy at which ε₁ rises through zero with an ε₂ under 2, or under 5 if that zero is sharp. The strongest peak of energy loss can lie far higher. Over 8 eV ε₁ often grazes zero, so the plasmon can be many eV wide, and another zero could have counted. Its energy hasn't been tested against measurement.", "The remaining notes are on the crystal's structure and ground state.", "r²SCAN can give a metal moments that are too large, or that the real one lacks, and can choose the wrong order."], "caution": "The crystal's structure or ground state is in some doubt; see the notes after the results.", "values": {"unscreened_plasma_energy_of_free_electrons_eV": 2.61, "least_unscreened_plasma_energy_over_polarisations_eV": 1.13, "polarisation_of_plasmon_and_onset": "across c", "lowest_plasmon_eV": 11.78, "interband_onset_eV": null, "reflectance_percent": {"450 nm": 56, "550 nm": 49, "633 nm": 47, "650 nm": 48}, "permittivity_at_633_nm": {"ε1": 0.25, "ε2": 14}, "dip_in_reflectance": {"wavelength_nm": 580, "reflectance_percent": 47}, "interband_ε2": {"0.5 eV": 42, "0.75 eV": 31, "1 eV": 27, "1.25 eV": 22, "1.5 eV": 19, "2 eV": 14, "3 eV": 9.4, "5 eV": 4.4}, "colour_CIELAB": {"L*": 75, "a*": 0, "b*": -6, "C*": 6}, "sunlight_absorbed_by_an_opaque_piece_percent": 45, "daylight_through_a_10_nm_film_percent": 30, "width_of_hyperbolic_range_eV": 0.0, "absorption_of_a_small_sphere_in_water_um2_per_um3": {"400 to 700 nm": 20, "700 to 1350 nm": 7.1}, "mean_interband_ε2_from_800_to_2500_nm": 27}, "structure": {"cell": {"a": 3.785, "c": 12.462}, "sites": [["Y", "1a", 0, 0, 0], ["Y", "1d", 0.5, 0.5, 0.5], ["Y", "2g", 0, 0, 0.3116], ["Mg", "2h", 0.5, 0.5, 0.1548]], "relaxed_in": "r²SCAN", "starting_structure": "a calculated one from the Alexandria database"}, "ground_state": {"method": "r²SCAN", "program": "dft", "energy_above_hull_meV_per_atom": 17, "magnetic_order": "ferrimagnetic", "kind_of_order_is_decided_in_this_method": false}, "notes_on_the_results": {"notes": ["The free electrons' plasma energy is 2.61 eV (3.1 across c and 1.1 along c). The plasmon is given for light polarised across c, where the crystal conducts best. That polarisation's ε₁ first rises through zero at 1.96 eV, but with an ε₂ of 13 that is too damped to count as a plasmon. The lowest zero that is sharp, or has little loss, is the plasmon at 11.78 eV.", "For light polarised across c, the ε₂ of the transitions between bands is already over 1 at 0.3 eV, the lowest energy that is looked at, so no onset is given. A clear window, in which it stays under 1 just above the plasmon, is looked for only where the plasmon lies under 5 eV.", "The absorption of a small sphere of it in water has no strong, clear peak between 0.5 and 5 eV, but rises to 95 μm² per μm³ by 5 eV. The sphere's plasmon needs ε₁ near −3.5 and a small ε₂.", "From 0.69 eV to 1.06 eV, ε₁ is negative for one polarisation and positive for another, and that is the widest of several such stretches. But to count as hyperbolic it has to be larger in size than ε₂ in both, and no such range is 0.05 eV wide. Within that stretch it comes nearest at 0.88 eV, where ε is −5.6 + 29i across c and 5.5 + 35i along c.", "The remaining notes are on the crystal's structure and ground state.", "Another structure of this formula, one from the Materials Project in space group Cmcm, lies 8 meV per atom below the crystal.", "The magnetic order is undecided, since most of the net moment is that of Y spins, alone or in chains or layers, on which the other spins' couplings largely cancel, and no order was obtained that differs only in that these alternate.", "In its magnetic order, a distortion shifts atoms by up to 0.02 Å, which is averaged out in the structure that is given."]}, "run_times": {"this_property": ["r²SCAN single point with independent-particle optics (6 atoms, 800 k-points, 103 bands, k·p interpolation between the k-points, spin-polarised): 4.0 min on 4 vCPUs (AMD EPYC)."]}}